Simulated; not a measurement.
{"formula": "Bi13O20", "space_group": "I23", "property": "surface energy and band edges", "of": {"face": "(1 0 0)", "terminations": ["2 O, with 2 O (out of Bi2O2) at 1.13 Å, Bi at 1.22 Å, 2 Bi (out of Bi2O2) at 1.39 Å and 2 O at 2.45 Å beneath it as cut", "2 O (out of Bi2O2), with 2 Bi (out of Bi2O2) at 0.26 Å and 2 O at 1.47 Å beneath it as cut"]}, "method": {"name": "r²SCAN on a slab", "program": "dft"}, "notes": ["The cut isn't flat, but goes round some atoms.", "The cut breaks 13.1 Bi–O (2.23 to 2.58 Å) bonds per nm², for the two new faces together.", "The slab's two sides differ, so its energy and stress are their means, and any pair of numbers is in the order of the terminations.", "The slab is bare and stoichiometric. A learned potential (PET-OMat) chose its cut.", "The values leave out spin–orbit coupling.", "The remaining notes are on the crystal's structure and ground state.", "r²SCAN can choose the wrong magnetic order, or give one to a crystal that really has none."], "caution": "Some of these results are doubtful; see the notes after them.", "structure": {"cell": {"a": 10.322}, "sites": [["Bi", "2a", 0, 0, 0], ["Bi", "24f", 0.016, 0.1772, 0.6789], ["O", "8c", 0.1187, 0.1187, 0.1187], ["O", "8c", 0.3133, 0.3133, 0.3133], ["O", "24f", 0.0091, 0.3665, 0.2584]], "relaxed_in": "r²SCAN", "starting_structure": "a calculated one from the Materials Project", "slab": {"atoms": 99, "thickness_A": 15.5, "surface_cell": {"a": 10.32, "b": 10.32, "gamma": 90.0}}}, "values": {"mean_surface_energy_J_per_m2": null, "ionisation_energy_eV": null, "electron_affinity_eV": null}, "ground_state": {"method": "r²SCAN", "program": "dft", "energy_above_hull_meV_per_atom": 24, "magnetic_order": "ferromagnetic", "kind_of_order_is_decided_in_this_method": false}, "notes_on_the_results": {"notes": ["As cut, the slab seems to have an electric field inside, from a polar cut or from charge that passes between its sides, and it wasn't relaxed. Another termination of this face needn't have one. Such a field tilts a slab's levels, and makes its energy depend on its thickness. So its figures are unreliable, and none is given as a value.", "The remaining notes are on the crystal's structure and ground state.", "The magnetic order is undecided, since the lowest states are too close to rank with confidence.", "The gap depends on the order: in r²SCAN and on the same k-points, another state, with opposed spins and no net moment, has a gap that is 0.06 eV wider.", "Where a spin is spread over several atoms, as here, the gap in r²SCAN was typically about half of HSE06's in our tests."], "on_the_method": {"known_error": "None applies, since it gives no value."}}, "run_times": {"this_property": ["The learned potential PET-OMat, first guess at the structure, which DFT may not use (33 atoms): 8 s on 4 vCPUs (AMD EPYC).", "The learned potential PET-OMat, screening and relaxations of candidate slabs, 6 runs: from 14 s (at most 96 atoms) to 11 min (at most 200 atoms, 7 faces) on 16 vCPUs, summing to 23 min.", "r²SCAN single point, 21 runs (spin-polarised): from 36 s (66 atoms, 4 k-points, cell with vacuum) to 44 min (165 atoms, 8 k-points, cell with vacuum) on 16 vCPUs, summing to 3.6 h.", "r²SCAN single point, 3 runs (33 atoms, spin-polarised): from 68 s (48 k-points) to 7.1 min (80 k-points) on 4 vCPUs, summing to 11 min.", "r²SCAN single point, 2 runs (165 atoms, 28 k-points, spin-polarised, cell with vacuum): 62 to 71 min each on 32 vCPUs (Intel Xeon).", "r²SCAN relaxation in a fixed cell, 6 runs (spin-polarised, cell with vacuum): from 3.1 min (66 atoms, 9 k-points, 7 steps) to 66 min (165 atoms, 6 k-points, 21 steps) on 16 vCPUs, summing to 1.8 h.", "r²SCAN single point with band energies, 4 runs (spin-polarised): from 11 s (33 atoms, 32 k-points, bands at 1 k-point) to 30 min (165 atoms, 8 k-points, bands at 17 k-points, cell with vacuum) on 16 vCPUs (Intel Xeon), summing to 40 min.", "r²SCAN single point with band energies (33 atoms, 3×3×3 k-mesh, bands at 1 k-point, spin-polarised): 37 s on 4 vCPUs (Intel Xeon).", "HSE06 single point with band energies (33 atoms, 3×3×3 k-mesh, bands at 3 k-points, spin-polarised): 2.5 min on 32 vCPUs (Intel Xeon).", "HSE06 single point, 2 runs (66 atoms, 4 k-points, spin-polarised, cell with vacuum): 3.0 to 3.9 min each on 16 vCPUs (AMD EPYC).", "Together these used 177 vCPU-hours.", "These runs were for 7 cuts of its faces together."]}}